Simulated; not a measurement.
{"formula": "Y2Te3", "space_group": "R-3m", "property": "point defect", "of": {"defect": "Hf on Y's site"}, "method": {"name": "HSE06 supercell at one k-point, with the atoms held where r²SCAN+rVV10 left them after a search in PBEsol, and corrected for its size", "program": "VASP 6.6.1, with our DFT code for the band gap and the permittivities, and pydefect 0.10.1 for the correction"}, "notes": ["Charges from +1 to −1 were calculated, in a supercell of 50 atoms whose images lie 11.5 Å apart. There, at one mean-value k-point, away from Γ, VASP relaxed ten defect structures with PBEsol, and then, with r²SCAN+rVV10, the best at each charge that the defect held. A relaxation stops, often at its first step in the second functional, once it is predicted to gain under 4 meV more in the first or 8 meV in the second, and that gain is counted. One that runs out of steps may have up to 50 meV left. The size correction (after Kumagai and Oba) uses a static permittivity of 7.7 to 17.2 by axis.", "Only the nearest neighbours are listed, so longer bonds may be left out.", "Spin–orbit coupling is left out, though it is strong in the 5d shell of Hf, so any level or spin that involves that shell is less sure.", "The remaining notes are on the crystal's structure and ground state.", "The gap in r²SCAN+rVV10 is typically 20 to 30% too narrow, by our tests.", "With spin–orbit coupling a gap in r²SCAN+rVV10 is usually too narrow, so it needn't be nearer the real one than the gap without."], "caution": "Some of these results are doubtful; see the notes after them.", "values": {"host_band_gap_eV": 1.51, "stable_charges": [1, 0], "further_charges_may_be_stable": true, "transition_levels": [{"charges": "+1/0", "above_valence_band_eV": null, "below_conduction_band_eV": null}]}, "structure": {"cell": {"a": 4.365, "c": 31.413}, "sites": [["Y", "6c", 0, 0, 0.3969], ["Te", "3a", 0, 0, 0], ["Te", "6c", 0, 0, 0.2196]], "relaxed_in": "r²SCAN+rVV10", "starting_structure": "a calculated one from the Alexandria database"}, "ground_state": {"method": "r²SCAN+rVV10", "program": "our DFT code", "energy_above_hull_meV_per_atom": 74, "magnetic_order": "none"}, "notes_on_the_results": {"notes": ["VASP then ran HSE06 on two of the defect's structures and on the perfect cell, with the atoms held. Those are the states that were stable in r²SCAN or might become so, with any other spin that lay lowest in PBEsol but that neither of the two could hold, and the hybrid hasn't tested any other charge. The valence-band top is the perfect cell's highest level, moved by r²SCAN's step from its k-point to the true top, and the gap of 1.5 eV is HSE06's by our DFT code. These values leave out spin–orbit coupling, which narrows the ground state's gap by 0.21 eV.", "A carrier is widely spread in the hybrid. In so small a cell its exchange with itself and the size correction then make its level too deep, so that isn't settled.", "As the Fermi level rises through the gap, the defect's charge goes from +1 to 0. (+1/0) isn't settled, and came out 1.41 eV above the valence-band top and 0.10 eV below the conduction-band bottom. No negative state was found to be stable in the gap.", "Counting from the valence-band top, the study from r²SCAN+rVV10's energies, in the same gap, has (+1/0) at 1.45 eV.", "At a charge of +1, it has 6 Te at 2.79 to 3.12 Å, where Y had 6 Te at 2.97 to 3.22 Å. At a charge of 0, with one unpaired electron and 37% of the atoms' spin on one Hf, it has 6 Te at 2.80 to 3.12 Å, where Y had 6 Te at 2.97 to 3.22 Å.", "At a charge of 0 a carrier has a wide orbital, which in so small a cell gains up to 0.08 eV too much by exchange with itself, so it may be bound that much less.", "Where Hf has a partly filled d or f shell, its levels are less sure, since its structures and spins come from semilocal functionals, and a hybrid too can misplace such a shell. At a charge of −1 the extra electrons spread widely from each of the search's usual starting structures that settled in PBEsol, whose conduction band lies too low. So four distorted starting structures were relaxed again at a k-point where that band lies 0.17 eV higher. None gave a settled structure with those electrons localised in the gap. A DX centre isn't ruled out.", "The remaining notes are on the crystal's structure and ground state.", "The crystal lies 74 meV per atom above another structure of this formula, one from the Materials Project in space group Fddd."], "on_the_method": {"known_error": "Twenty donors' levels were 0.13 eV from measured ones on average, but the eight deeper than 0.1 eV were 0.3 off and the worst 1.2."}}, "run_times": {"this_property": ["Our DFT code, r²SCAN single point, 2 runs (5 atoms): 5 s (64 k-points) and 9 s (338 k-points) on 4 vCPUs (Intel Xeon).", "Our DFT code, r²SCAN single point with band energies, 4 runs (5 atoms): from 7 s (64 k-points, bands at 19 k-points) to 9 s (64 k-points, bands at 49 k-points) on 4 vCPUs (Intel Xeon), summing to 31 s.", "Our DFT code, HSE06 single point with band energies (5 atoms, 100 k-points, bands at 4 k-points): 80 s on 16 vCPUs (Intel Xeon).", "Our DFT code, r²SCAN DFPT Γ-point phonons, permittivity and Born charges with their ground state (5 atoms, 100 k-points, 500-point k-mesh for the density and further k-points of its own for the field's response): 71 s on 16 vCPUs (Intel Xeon).", "pydefect, finite-size charge corrections, 10 runs: 2 to 3 s each on 4 vCPUs (AMD EPYC), summing to 25 s.", "Its runs, timed or not, include those on the perfect crystal, and the semilocal search for the defect's structures."]}}